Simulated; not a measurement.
{"series": "A molecule parts over two of the surface's atoms (the etchant: HCl; the proton's relay: none; the cation's halogens: Cl₂; the atoms to which its halves are drawn: a cation and O)", "what_changes": "the surface and its site", "about": "These values are gathered from the members' own records, and the series may have further members that aren't given here. A pair of members is compared in the methods that have both. The methods disagree on it if two put it in opposite orders, each by more than any stated margin, and it's otherwise too close to tell if one is within that margin. Signs are counted likewise. A percentage is null where the mean size is within the margin. Agreement between methods doesn't show that they're right.", "quantities": [{"quantity": "the adsorption energy, in eV", "methods_and_checks": ["Plane-wave PAW DFT on slabs in the DFT code, with no zero-point terms. A learned potential proposed the structures, r²SCAN+rVV10 converged them, and any other method is a single point on those. This sort of step hasn't been checked against measurements. Where 17 saddles from the same search were set against experiments, mostly for small molecules on silicon and metals, r²SCAN+rVV10's energy from the gas was off by 0.38 eV on average (70% of their mean size), and too low in 16. RPBE has no dispersion term, so can put a state that dispersion binds, as it does a large adsorbed molecule, far too high. The methods' agreement is therefore also counted without it."], "members": [{"member": "chlorinated monoclinic HfO₂(-111), with 2.3 terminal Cl and 6.9 bridging Cl per nm²; site 2, Hf and O", "note": "Its own record lists a doubt.", "r²SCAN+rVV10": -0.28, "HSE06-D3(BJ)": -0.32, "rev-vdW-DF2": -0.26, "RPBE": 0.04, "ωB97M-V": -0.28}, {"member": "chlorinated rutile TiO₂(110), with 2.6 terminal Cl and 2.6 bridging Cl per nm²; site 2, Ti and O", "note": "Its own record lists a doubt. Its path starts after some of the surface's atoms have changed their bonds, whose barrier wasn't calculated. In its path's product the new halogen lies nearer to a second cation, Ti103.", "r²SCAN+rVV10": -0.68, "HSE06-D3(BJ)": -0.69, "rev-vdW-DF2": -0.56, "RPBE": 0.17, "ωB97M-V": -0.57}], "agreement": {"margin": 0.03, "all methods but RPBE": {"on_each_member's_sign": {"agree": 2, "disagree": 0}, "on_each_pair's_order": {"agree": 1, "disagree": 0}}, "all methods": {"on_each_member's_sign": {"agree": 0, "disagree": 2}, "on_each_pair's_order": {"agree": 0, "disagree": 1}}, "HSE06-D3(BJ) against r²SCAN+rVV10": {"on_each_member's_sign": {"agree": 2, "disagree": 0}, "on_each_pair's_order": {"agree": 1, "disagree": 0}, "mean_difference": -0.025, "mean_absolute_difference_as_percent_of_the_mean_size": 5.2, "mean_absolute_difference_in_changes_between_members_as_percent_of_their_mean_size": 7.5}, "rev-vdW-DF2 against r²SCAN+rVV10": {"on_each_member's_sign": {"agree": 2, "disagree": 0}, "on_each_pair's_order": {"agree": 1, "disagree": 0}, "mean_difference": 0.07, "mean_absolute_difference_as_percent_of_the_mean_size": 14.6, "mean_absolute_difference_in_changes_between_members_as_percent_of_their_mean_size": 25.0}, "ωB97M-V against r²SCAN+rVV10": {"on_each_member's_sign": {"agree": 2, "disagree": 0}, "on_each_pair's_order": {"agree": 1, "disagree": 0}, "mean_difference": 0.055, "mean_absolute_difference_as_percent_of_the_mean_size": 11.5, "mean_absolute_difference_in_changes_between_members_as_percent_of_their_mean_size": 27.5}, "RPBE against r²SCAN+rVV10": {"on_each_member's_sign": {"agree": 0, "disagree": 2}, "on_each_pair's_order": {"agree": 0, "disagree": 1}, "mean_difference": 0.585, "mean_absolute_difference_as_percent_of_the_mean_size": 121.9, "mean_absolute_difference_in_changes_between_members_as_percent_of_their_mean_size": 132.5}}}]}